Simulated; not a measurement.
{"formula": "V5S4", "space_group": "I4/m", "property": "shifts of the vibrations at Γ with pressure", "method": {"name": "harmonic modes at Γ, from force constants by displacements in r²SCAN, in cells with 2% less and more volume, with the shape and atoms relaxed, in the same magnetic order", "program": "The DFT code, with our own scripts for the modes and their slopes", "known_error": "In our only test on a metal, Sb, the slope was nearly twice the measured one, while in 14 insulators without moments, half of 62 measured slopes, all under 10 cm⁻¹ per GPa, were met within 0.4."}, "notes": ["A Grüneisen parameter is −d ln ν/d ln V, and a slope is that times the frequency over the bulk modulus, both at zero pressure and 0 K.", "In our tests, two codes' Grüneisen parameters differed by up to 0.15 for lines above 170 cm⁻¹, and mostly by up to 0.4 for those from 90 to 150, and none under 90 was compared. For a line near 90 cm⁻¹ that pressure softens fast, they were −5.9 and −4.4.", "The k-points can move a metal's low modes far: in our tests a denser mesh raised one by half in one metal, and made a large imaginary one real in another.", "Wavevectors q are in the reciprocal axes of the conventional cell.", "The remaining notes are on the crystal's structure and ground state.", "r²SCAN can give a metal moments that are too large, or that the real one lacks, and can choose the wrong order."], "caution": "Some of these results are doubtful; see the notes after them.", "structure": {"cell": {"a": 9.061, "c": 3.248}, "sites": [["V", "2a", 0, 0, 0], ["V", "8h", 0.3017, 0.3799, 0], ["S", "8h", 0.0641, 0.2697, 0]], "relaxed_in": "r²SCAN", "starting_structure": "a measured one from the Crystallography Open Database"}, "values": {"highest_mode_slope_cm-1_per_GPa": 7.0, "highest_mode_gruneisen_parameter": 0.97, "least_gruneisen_parameter_of_modes_from_50_cm-1": 0.88, "modes": [{"frequency_cm-1": 163, "symmetry": "Ag", "allowed_in": "Raman", "gruneisen_parameter": 1.8, "slope_cm-1_per_GPa": 5.4, "kinetic_energy_and_motion": "V 74%, S 26%"}, {"frequency_cm-1": 184, "symmetry": "Bg", "allowed_in": "Raman", "gruneisen_parameter": 1.1, "slope_cm-1_per_GPa": 3.8, "kinetic_energy_and_motion": "V 57%, S 43%"}, {"frequency_cm-1": 190, "symmetry": "Eg", "allowed_in": "Raman", "gruneisen_parameter": 1.44, "slope_cm-1_per_GPa": 5.1, "kinetic_energy_and_motion": "V 60%, S 40%"}, {"frequency_cm-1": 224, "symmetry": "Eu", "allowed_in": "infrared", "gruneisen_parameter": 1.78, "slope_cm-1_per_GPa": 7.4, "kinetic_energy_and_motion": "V 77%, S 23%"}, {"frequency_cm-1": 224, "symmetry": "Au", "allowed_in": "infrared", "gruneisen_parameter": 0.88, "slope_cm-1_per_GPa": 3.7, "kinetic_energy_and_motion": "V 75%, S 25%"}, {"frequency_cm-1": 228, "symmetry": "Bu", "allowed_in": "neither Raman nor infrared", "gruneisen_parameter": 1.11, "slope_cm-1_per_GPa": 4.7, "kinetic_energy_and_motion": "V 94%"}, {"frequency_cm-1": 229, "symmetry": "Bg", "allowed_in": "Raman", "gruneisen_parameter": 2.4, "slope_cm-1_per_GPa": 10.2, "kinetic_energy_and_motion": "V 84%, S 16%"}, {"frequency_cm-1": 261, "symmetry": "Ag", "allowed_in": "Raman", "gruneisen_parameter": 1.35, "slope_cm-1_per_GPa": 6.5, "kinetic_energy_and_motion": "V 93%"}, {"frequency_cm-1": 273, "symmetry": "Bu", "allowed_in": "neither Raman nor infrared", "gruneisen_parameter": 1.45, "slope_cm-1_per_GPa": 7.3, "kinetic_energy_and_motion": "S 94%"}, {"frequency_cm-1": 279, "symmetry": "Eu", "allowed_in": "infrared", "gruneisen_parameter": 1.08, "slope_cm-1_per_GPa": 5.6, "kinetic_energy_and_motion": "V 84%, S 16%"}, {"frequency_cm-1": 299, "symmetry": "Ag", "allowed_in": "Raman", "gruneisen_parameter": 1.26, "slope_cm-1_per_GPa": 7.0, "kinetic_energy_and_motion": "S 86%; stretches V–S"}, {"frequency_cm-1": 300, "symmetry": "Eg", "allowed_in": "Raman", "gruneisen_parameter": 1.35, "slope_cm-1_per_GPa": 7.5, "kinetic_energy_and_motion": "S 60%, V 40%; stretches V–S"}, {"frequency_cm-1": 310, "symmetry": "Bg", "allowed_in": "Raman", "gruneisen_parameter": 1.08, "slope_cm-1_per_GPa": 6.2, "kinetic_energy_and_motion": "S 72%, V 28%"}, {"frequency_cm-1": 315, "symmetry": "Au", "allowed_in": "infrared", "gruneisen_parameter": 1.28, "slope_cm-1_per_GPa": 7.5, "kinetic_energy_and_motion": "V 58%, S 42%; stretches V–S"}, {"frequency_cm-1": 346, "symmetry": "Eu", "allowed_in": "infrared", "gruneisen_parameter": 1.36, "slope_cm-1_per_GPa": 8.8, "kinetic_energy_and_motion": "S 52%, V 48%; stretches V–S"}, {"frequency_cm-1": 366, "symmetry": "Ag", "allowed_in": "Raman", "gruneisen_parameter": 1.49, "slope_cm-1_per_GPa": 10.2, "kinetic_energy_and_motion": "S 81%, V 19%; stretches V–S"}, {"frequency_cm-1": 383, "symmetry": "Eu", "allowed_in": "infrared", "gruneisen_parameter": 1.33, "slope_cm-1_per_GPa": 9.5, "kinetic_energy_and_motion": "S 75%, V 25%; stretches V–S"}, {"frequency_cm-1": 388, "symmetry": "Bg", "allowed_in": "Raman", "gruneisen_parameter": 0.97, "slope_cm-1_per_GPa": 7.0, "kinetic_energy_and_motion": "S 69%, V 31%; stretches V–S"}], "bulk_modulus_GPa": 54, "percent_change_of_axes_for_1_percent_of_volume": {"a": 0.25, "c": 0.51}}, "ground_state": {"method": "r²SCAN", "program": "dft", "energy_above_hull_meV_per_atom": 96, "magnetic_order": "antiferromagnetic"}, "notes_on_the_results": {"notes": ["If it's really a metal, free electrons largely hide the infrared lines.", "Its harmonic spectrum, by frozen waves, has a mode of 44i cm⁻¹ at q = (0, 0, 1/4), so the crystal may distort at 0 K, and all of this is for the undistorted structure. r²SCAN can invent an imaginary mode in a magnetic metal: in our test it gave a stable ferromagnet (hcp Co) a large one, in two programs."]}, "run_times": {"this_property": ["r²SCAN relaxation in a fixed cell, 7 runs (18 atoms, 324 k-points, spin-polarised): from 23 s (2 steps) to 31 s (4 steps) on 16 vCPUs (AMD EPYC), summing to 3.2 min.", "r²SCAN finite-difference Γ-point phonons with their ground state, 3 runs (18 atoms, 324 k-points, spin-polarised): 25 to 26 min each on 16 vCPUs (AMD EPYC), summing to 76 min.", "Together these used 21 vCPU-hours."]}}